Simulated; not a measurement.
{"property": "capture of carriers at a defect's level", "host": "monoclinic HfO₂", "formula": "HfO2", "space_group": "P2_1/c", "defect": "Ba on a site of Hf next to N on a site of O", "symbol": "Ba_Hf–N_O", "level": "(0/-1)", "lies_on": "site 2 of O's 2 kinds (3 Hf at a mean 2.08 Å in the crystal)", "method": "Every value is calculated by DFT, and not measured, in our plane-wave PAW DFT code. Each is under its method's name: the screened hybrid HSE06; DD-r²SCAN, which is r²SCAN with a share of 1/ε∞ = 0.22 of unscreened exact exchange; the middle-range hybrid HISS; or plain r²SCAN, whose gap is too narrow. The cell has 144 sites, on r²SCAN's lattice, with one mean-value k-point and smooth cutoffs centred on 510 eV (HSE06 and HISS) and 540 eV (DD-r²SCAN and r²SCAN). Each charge's start came from a search of many sites, shapes and spins in r²SCAN and HSE06, on an earlier build. HSE06 relaxed those starts. To find two states that a downhill path joins, one charge's structure is then given the other charge and relaxed. Each method relaxed both states at those spins, and followed each along the line through the minima, with closed shells kept unpolarised. Lower electronic states were searched for at both minima's structures, and not at the other points. The points take a looser SCF tolerance than the default, which moved a test's energy by under 0.2 meV. Where the carrier leaves its orbital on the defect, the difference of the two curves is extended as a straight line. Levels have Kumagai and Oba's correction (Phys. Rev. B 89, 195205), and count from that method's own band edges. The ions beyond the cell are added, as a second vibration that a point charge displaces, to the relaxation energies, Huang–Rhys factors, light, barriers and cross-sections. Cross-sections follow Alkauskas, Yan and Van de Walle (Phys. Rev. B 90, 075202), on each method's anharmonic curves. All take HSE06's electron–phonon coupling with the bands within 26 meV of the edge, uncorrected for the cell's charge, and a point charge's Sommerfeld factor at HSE06's harmonic mean mass. That analysis is by our own code. There is no spin–orbit coupling, dispersion term, vibrational entropy or narrowing of the gap by vibrations.", "lab_check": {"result": "This kind missed most of the marks that were set before it was compared with measurements. Only its levels passed. The figures are HSE06's, mostly for Si, Ge and GaN, and no gate oxide or silicon nitride was checked.", "levels": "Passed in HSE06 and DD-r²SCAN, and missed in the other two. 55 of 57 were found, and missed by 0.13 eV on average (10% of the gap), and by up to 0.67. DD-r²SCAN's missed by 0.13, HISS's by 0.18 and r²SCAN's by 0.28. Differences within a host missed by 0.14 eV, which is 90% of their mean size, though those over 0.2 eV had the right sign in 93% of pairs. The only three in oxides (Ga₂O₃ and ZnO) were all about 0.4 eV too shallow (34 to 71% of their depth). HSE06's gaps of GaN and AlN are 8% too narrow, and the other hybrids' 5 to 16% too wide. Oxides' gaps may be further off.", "relaxation_energies": "Missed. 20 were too large by 0.17 eV on average (53% of the measured mean), as an offset and not a factor, and the other hybrids' were larger still. In GaN about 0.07 eV of that comes from how the measured ones are defined. Changes within a host were good to 28%, and those over 0.1 eV had the right sign in 96% of pairs. Ten phonon energies were 37% too low, largely as they leave out the ions beyond the cell.", "light": "Missed. All 16 energies were too low, by 0.45 eV on average (17%; DD-r²SCAN's missed by 12% and HISS's by 11%) and by up to 1.3 in ZnO, though changes over 0.2 eV within a host all had the right sign. Ten widths in GaN were within 11% on average, but their order was unreliable.", "cross_sections": "Missed badly. 30 of 44 got a value. The 16 that release under three times their relaxation energy were off by a median factor of 10, and by up to 10⁵. The other 14 were off by a median factor of about 6,000, and by up to 10¹⁰ or more, nearly all too low, as were all 7 at attractive centres.", "barriers": "Missed. The cross-sections' own had a value for only 11, which missed by 0.02 eV on average, or as much as their size. Of the 16 classical barriers on the curves, 8 were under 0.1 eV, and the rest were 0.12 to 2.3 eV. So a high barrier or a small cross-section here doesn't show that the real capture is slow."}, "known_error": "A random sample, of 69 levels of 25 defects, was repeated in HSE06 in a cell about twice as large, at one k-point. In gaps over 2 eV the levels moved by 0.3% of the gap on average, the relaxation energies by 1.5% of their mean and the barriers by 5% of theirs. In narrower gaps those were 1.3%, 7% and 27%, the last mostly in a few cases. Cross-sections typically moved under twofold, but at worst by over 10⁵ (in Ge). By the later, fuller set of those repeats, about one in nine distances between the minima, and one in seven Huang–Rhys factors, moved by 10% or more. Searching 26 crossings in all coordinates changed their barriers by about 20% of their mean, and lowered 5 by over 0.1 eV. In a small cell, VASP's HSE06 repeated 172 sums of the two relaxation energies to 0.3% of their mean in the wider gaps, and to 0.5% in the narrower. In one more it ended in another electronic state, and was 55% higher. A barrier that rests on an extended curve is rough. Searching 61 defects again, with three times the random moves, found a lower state at 7 of their 183 stable charges (4%).", "definitions": "Q is the mass-weighted distance along the straight line from the higher charge's minimum (x = 0) to the lower's (x = 1). A charge's relaxation energy is its energy at the other's structure above its own minimum. Its phonon energy is from the cell's curvature along Q about that minimum, and its Huang–Rhys factor counts the phonons in its relaxation. A barrier on the curves is the least classical energy at which the two states meet, with the carrier at its band's edge. Tunnelling or a crossing off the line can make a real activation energy far lower, and a repulsive centre's field adds to it. Marcus's is (released − λ)²/4λ, for the mean relaxation energy λ, where the two are within twofold. A capture is inverted if it releases more than the final charge's relaxation energy. Light's energies are vertical ones, between the level and that band's edge. They're given where they lie in the gap and both charges keep the carrier on the defect, and don't show that it glows. A width is at half height, for a Gaussian. It takes one vibration along the line for all those in the cell, and so is narrower than they would give wherever soft and stiff ones both take part. A cross-section is for direct capture by many phonons alone, into one final structure, and is the coefficient over √(3kT/m), with the density-of-states mass. It leaves out capture through excited or hydrogen-like states, other vibrations, Auger capture and light, so a real one can be far larger. The carrier is taken to be in its band, though many oxides trap holes by themselves. A host's atom between the sites, with an empty site beside it, has sometimes just swung aside by about 1 Å, with its bonds whole. A small v is a vacancy.", "notes_with_values_in_HSE06_unless_they_name_another_method": ["In this host HSE06 traps a hole with no defect, about 0.11 eV from its band's edge. So a defect binds one only by as much as its level is deeper than that.", "Some of these results are doubtful; see the notes after them."], "band_gap_eV": {"HSE06": 5.72, "DD-r²SCAN": 6.58, "HISS": 6.58, "r²SCAN": 4.59}, "level_above_valence_band_eV": {"HSE06": 1.85, "DD-r²SCAN": 2.34, "HISS": 2.44, "r²SCAN": 1.11}, "distance_between_the_minima_u½Å": {"HSE06": 3.52, "DD-r²SCAN": 3.51, "HISS": 3.51, "r²SCAN": 3.41}, "longest_move_of_an_atom_Å": {"HSE06": 0.26, "DD-r²SCAN": 0.26, "HISS": 0.26, "r²SCAN": 0.26}, "part_of_each_relaxation_energy_from_ions_beyond_the_cell_eV": 0.28, "states": [{"charge": 0, "net_spin_μB": 1, "structure_in_HSE06": "One Ba lies 0.58 Å from a 7-fold site of Hf, with 8 O at 2.35 to 3.35 Å and 1 N at 2.77 Å. One N lies between the sites, with 1 O at 1.36 Å, 3 Hf at 2.13 to 2.83 Å and 1 Ba at 2.77 Å. A 3-fold site of O is empty, 1.52 Å from the Ba and 1.27 Å from the N. Those two atoms are 2.77 Å apart.", "relaxation_is_a_rough_one_from_an_extended_curve_in": "r²SCAN", "relaxation_energy_eV": {"HSE06": 1.32, "DD-r²SCAN": 1.38, "HISS": 1.45, "r²SCAN": 1.13}, "phonon_energy_meV": {"HSE06": 27, "DD-r²SCAN": 28, "HISS": 29, "r²SCAN": 26}, "Huang_Rhys_factor": {"HSE06": 42.0, "DD-r²SCAN": 43.0, "HISS": 44.0, "r²SCAN": 36.0}}, {"charge": -1, "net_spin_μB": 0, "structure_in_HSE06": "One Ba lies 0.60 Å from a 7-fold site of Hf, with 8 O at 2.35 to 3.34 Å and 1 N at 2.68 Å. One N lies between the sites, with 1 O at 1.48 Å, 3 Hf at 2.06 to 2.50 Å and 1 Ba at 2.68 Å. A 3-fold site of O is empty, 1.50 Å from the Ba and 1.24 Å from the N. Those two atoms are 2.68 Å apart.", "relaxation_energy_eV": {"HSE06": 1.31, "DD-r²SCAN": 1.34, "HISS": 1.39, "r²SCAN": 1.21}, "phonon_energy_meV": {"HSE06": 27, "DD-r²SCAN": 27, "HISS": 28, "r²SCAN": 26}, "Huang_Rhys_factor": {"HSE06": 41.0, "DD-r²SCAN": 42.0, "HISS": 43.0, "r²SCAN": 38.0}}], "electron_capture": {"reaction": "Ba_Hf–N_O(0) + e⁻ → Ba_Hf–N_O(-1)", "centre": "neutral", "energy_released_eV": {"HSE06": 3.87, "DD-r²SCAN": 4.24, "HISS": 4.13, "r²SCAN": 3.47}, "Marcus's_barrier_eV": {"HSE06": 1.25, "DD-r²SCAN": 1.53, "HISS": 1.3, "r²SCAN": 1.14}, "emitted_light_eV": {"HSE06": 2.57, "DD-r²SCAN": 2.9, "HISS": 2.75, "r²SCAN": 2.26}, "its_width_at_0_K_eV": {"HSE06": 0.52, "DD-r²SCAN": 0.53, "HISS": 0.53, "r²SCAN": 0.5}, "absorbed_light_that_frees_the_carrier_eV": {"HSE06": 5.19, "DD-r²SCAN": 5.62, "HISS": 5.59}, "direct_multiphonon_cross_section_at_300_K_cm²": {"HSE06": "under 1e-24", "DD-r²SCAN": "under 1e-24", "HISS": "under 1e-24", "r²SCAN": "under 1e-24"}, "in_HSE06": {"coupling_eV_per_u½Å": 0.0089, "coupling_taken_at": "Ba_Hf–N_O(-1)", "Sommerfeld_factor_at_300_K": 1.0}}, "hole_capture": {"reaction": "Ba_Hf–N_O(-1) + h⁺ → Ba_Hf–N_O(0)", "centre": "attractive", "energy_released_eV": {"HSE06": 1.85, "DD-r²SCAN": 2.34, "HISS": 2.44, "r²SCAN": 1.11}, "barrier_rests_on_an_extended_curve_in": "HSE06 and r²SCAN", "barrier_on_the_curves_eV": {"HSE06": 0.06, "r²SCAN": 0.0}, "Marcus's_barrier_eV": {"HSE06": 0.05, "DD-r²SCAN": 0.18, "HISS": 0.18, "r²SCAN": 0.0}, "emitted_light_eV": {"HSE06": 0.53, "DD-r²SCAN": 0.96, "HISS": 0.99}, "its_width_at_0_K_eV": {"DD-r²SCAN": 0.53, "HISS": 0.55}, "absorbed_light_that_frees_the_carrier_eV": {"HSE06": 3.15, "DD-r²SCAN": 3.68, "HISS": 3.83, "r²SCAN": 2.32}, "doubts_on_the_cross_section": "With the coupling at Ba_Hf–N_O(-1) instead, HSE06 gives 2.9e-15 cm². A value over 1.4e-14 cm² passes what s-wave scattering allows at 300 K, so it only shows that the capture is very fast.", "direct_multiphonon_cross_section_at_300_K_cm²": {"HSE06": 4.9e-14, "DD-r²SCAN": 1.5e-15, "HISS": 1.8e-15, "r²SCAN": 2.3e-13}, "its_range_among_the_hybrids_in_decades": 1.5, "in_HSE06": {"coupling_eV_per_u½Å": 0.019, "coupling_taken_at": "Ba_Hf–N_O(0)", "Sommerfeld_factor_at_300_K": 15.0, "coefficient_at_300_K_cm³_per_s": 3.3e-07, "cross_section_cm²": {"150 K": 6e-14, "450 K": 4.6e-14}, "its_activation_energy_near_300_K_eV": 0.0}}, "agreement_between_methods": {"the_level_lies": {"in the gap's lower half": "HSE06, DD-r²SCAN, HISS and r²SCAN"}, "the_lower_barrier_on_the_curves_is": {"the hole's": "HSE06, DD-r²SCAN, HISS and r²SCAN"}, "the_electron's_capture_is": {"inverted": "HSE06, DD-r²SCAN, HISS and r²SCAN"}, "the_hole's_capture_is": {"inverted": "HSE06, DD-r²SCAN and HISS", "not inverted": "r²SCAN"}, "range_of_λ_among_the_hybrids_as_percent_of_its_mean": 8}, "atoms_in_HSE06": {"orbital_that_takes_the_carrier": "By Löwdin's projections at x = 0.5 and one k-point, which can make like atoms differ, it has 60% on N1 (mostly p) and 11% on O1 (mostly p), and 1% on the half of the atoms that is furthest from the defect.", "bonds_and_near_distances_that_change_most_Å_from_0_to_-1": ["Hf3–N1 2.829 → 2.499", "Hf3–O1 2.278 → 2.145", "O1–N1 1.361 → 1.481", "Hf4–O7 2.264 → 2.160", "Hf5–O8 2.259 → 2.164", "Ba1–N1 2.768 → 2.679"], "columns": "atom | place at x = 0, in Å from the defect's middle | move to x = 1, in Å | moments at x = 0 and 1, in μB | Bader charges likewise", "nearest_atoms": ["Ba1 | 1.22 0.61 0.41 | -0.03 -0.01 0.01 | 0.01 0.00 | 1.57 1.56", "N1 | -1.18 -0.48 -0.43 | -0.06 0.21 0.15 | 0.62 0.00 | -0.56 -1.02", "O1 | -2.40 -0.47 -1.04 | -0.09 0.00 -0.02 | 0.16 0.00 | -0.88 -0.98", "Hf1 | -1.23 -2.00 1.05 | -0.02 0.10 -0.08 | 0.03 0.00 | 2.69 2.69", "Hf2 | -0.75 0.64 -2.20 | -0.04 -0.06 0.06 | 0.01 0.00 | 2.68 2.67", "O2 | 0.51 2.76 1.02 | -0.01 0.01 0.00 | 0.00 0.00 | -1.34 -1.34", "O3 | 2.52 -0.72 1.91 | 0.00 0.00 0.00 | 0.00 0.00 | -1.38 -1.38", "O4 | 0.92 1.58 -1.93 | -0.04 0.00 0.03 | 0.00 0.00 | -1.34 -1.34", "O5 | 2.90 -0.77 -0.94 | 0.00 0.00 -0.01 | 0.00 0.00 | -1.39 -1.39", "O6 | -0.34 -0.90 2.54 | -0.01 0.00 0.01 | 0.01 0.00 | -1.38 -1.39", "O8 | -2.76 -0.59 1.72 | -0.07 -0.01 0.09 | 0.02 0.00 | -1.41 -1.42", "O10 | -1.93 -3.08 -0.64 | 0.01 -0.01 -0.02 | 0.01 0.00 | -1.42 -1.42", "Hf3 | -3.46 1.01 0.33 | 0.12 -0.05 -0.03 | 0.02 0.00 | 2.75 2.75", "Hf4 | -3.02 3.13 -2.33 | -0.01 0.01 0.00 | 0.00 0.00 | 2.77 2.77", "Hf5 | -3.94 -2.08 2.95 | 0.01 0.00 0.01 | 0.00 0.00 | 2.76 2.76"]}, "curves_in_HSE06": {"columns": "x | Q in u½Å | the cell's energy in eV above its own minimum, of Ba_Hf–N_O(0) | of Ba_Hf–N_O(-1). Brackets mark a point that the curve leaves out, as one charge's electrons are changing their state there or before it, and a dash one that wasn't obtained.", "points": ["-1.55 | -5.46 | 2.592 | 6.024", "-1.13 | -3.99 | 1.395 | 4.337", "-0.74 | -2.61 | 0.599 | 2.963", "-0.36 | -1.27 | 0.142 | 1.853", "0.00 | 0.00 | 0.000 | 1.021", "0.25 | 0.88 | 0.068 | 0.582", "0.50 | 1.76 | 0.268 | 0.262", "0.75 | 2.64 | 0.594 | 0.067", "1.00 | 3.52 | 1.034 | 0.000", "1.36 | 4.81 | (1.753) | 0.147", "1.73 | 6.10 | – | 0.613", "2.09 | 7.37 | – | 1.418", "2.45 | 8.64 | – | 2.624"]}, "host_crystal": {"primitive_cell_Å": ["5.1136 0.0000 -0.0068", "0.0000 5.1816 0.0000", "-0.8647 0.0000 5.2237"], "supercell_matrix": [[-1, 2, -1], [1, 2, 1], [2, -1, -1]], "nearest_image_Å": 12.4, "means_over_directions_in_r²SCAN": {"optical_permittivity": 4.55, "static_permittivity": 17.6, "mean_longitudinal_optical_phonon_meV": 83}, "masses_of_one_band_and_valley_in_HSE06": {"electron": {"density_of_states": 1.6, "harmonic_mean": 1.3}, "hole": {"density_of_states": 3.1, "harmonic_mean": 2.7}}}, "notes_on_the_results": {"notes_with_values_in_HSE06_unless_they_name_another_method": ["This Ba_Hf–N_O(0) lies 0.11 eV above the lowest that was found at that charge, which is no longer the defect as it's named. The level between the two charges' lowest states is at 1.96 eV from the valence band's edge.", "In Ba_Hf–N_O(0), N has left its site.", "Ba_Hf–N_O(0) is never the lowest charge (a negative U), by at least 0.04 eV: +2 and -1 are equal at 2.00 eV from the valence band's edge.", "In Ba_Hf–N_O(-1), N has left its site."]}, "run_times": ["HSE06 relaxation and search for lower electronic states in our DFT code, 4 runs (144 atoms): 36 to 43 s each on one H100.", "HSE06 in our DFT code: both charges' relaxations, the points of both curves, and the searches for lower electronic states (144 atoms): 227 s on one H100.", "HSE06 relaxation of the perfect supercell, and band edges in the primitive cell, in our DFT code (144 atoms): 19 s on one H200.", "HSE06 electron–phonon couplings with the band edges in our DFT code (144 atoms): 190 s on one H100.", "DD-r²SCAN in our DFT code: both charges' relaxations, the points of both curves, and the searches for lower electronic states (144 atoms): 280 s on one H100.", "DD-r²SCAN relaxation of the perfect supercell, and band edges in the primitive cell, in our DFT code (144 atoms): 17 s on one H200.", "HISS in our DFT code: both charges' relaxations, the points of both curves, and the searches for lower electronic states (144 atoms): 331 s on one H100.", "HISS relaxation of the perfect supercell, and band edges in the primitive cell, in our DFT code (144 atoms): 49 s on one H200.", "r²SCAN in our DFT code: both charges' relaxations, the points of both curves, and the searches for lower electronic states (144 atoms): 1,196 s on 32 vCPUs (Intel Xeon 6975P-C).", "r²SCAN relaxation of the perfect supercell, and band edges in the primitive cell, in our DFT code (144 atoms): 20 s on 32 vCPUs (AMD EPYC)."]}